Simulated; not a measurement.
{"formula": "TbPS4", "space_group": "I4_1/acd", "property": "electric field gradients and quadrupole couplings", "method": {"name": "r²SCAN", "program": "our DFT code", "known_error": "In our tests on 74 crystals, 83 quadrupole couplings of various elements lay typically 10% from the measured ones, and within 25% four times in five, though small ones can be far off."}, "notes": ["The gradients are for atoms at rest. Vzz is the tensor's principal value of largest size. A coupling is the size of eQVzz/h, for the isotope's tabulated quadrupole moment Q (Stone, IAEA, INDC(NDS)-0833, 2021). A site's number counts its element's sites in the structure's order.", "Any hyperfine field from the 4f moments of Tb is left out.", "The remaining notes are on the crystal's structure and ground state.", "Tb is calculated as trivalent, with its 4f electrons held in the core, so their moment and levels are left out. Its PAW file is pslibrary's, regenerated with an added f projector that was set by agreement with VASP.", "The gap in r²SCAN is usually too narrow, but the 4f levels that are left out, above all Pr's and Tb's, can really lie inside a wide gap, and make the real one narrower still."], "structure": {"origin_choice": 2, "cell": {"a": 10.755, "c": 19.102}, "sites": [["Tb", "8a", 0, 0.25, 0.375], ["Tb", "8b", 0, 0.25, 0.125], ["P", "16e", 0.0376, 0, 0.25], ["S", "32g", 0.0662, 0.0038, 0.839], ["S", "32g", 0.0884, 0.1134, 0.0031]], "relaxed_in": "r²SCAN", "starting_structure": "a measured one from the Crystallography Open Database"}, "values": {"sites": {"Tb1": {"Vzz_1e21_V_per_m2": null}, "Tb2": {"Vzz_1e21_V_per_m2": null}, "P": {"Vzz_1e21_V_per_m2": 0.43, "asymmetry": 0.71}, "S1": {"Vzz_1e21_V_per_m2": 16.3, "asymmetry": 0.34, "Vzz_axis": "towards a neighbouring P", "isotope": "33S", "quadrupole_coupling_size_MHz": 27.3, "highest_NQR_line_MHz": 13.9}, "S2": {"Vzz_1e21_V_per_m2": 17.3, "asymmetry": 0.15, "Vzz_axis": "at right angles to c (towards a neighbouring P)", "isotope": "33S", "quadrupole_coupling_size_MHz": 29.0, "highest_NQR_line_MHz": 14.6}}}, "ground_state": {"method": "r²SCAN", "program": "our DFT code", "energy_above_hull_meV_per_atom": 0, "magnetic_order_without_4f_moments": "none"}, "notes_on_the_results": {"notes": ["In 10²¹ V/m², Vzz comes out as +4.66 (asymmetry 0.00) at Tb1 and +4.07 (asymmetry 0.51) at Tb2. That isn't given as a value, since the 4f electrons are frozen as a round shell, which leaves out their own gradient.", "By Löwdin's projections, S1's p orbital along the axis of Vzz holds 1.20 electrons, and the two across it 1.69 each on average; S2's p orbital along the axis of Vzz holds 1.19 electrons, and the two across it 1.70 each on average. These counts move charge from anions to cations, so they compare only between sites with like neighbours, and to about 0.03 electron. In our tests such counts followed large changes of a gradient, but not always those of about 10%."]}, "run_times": {"this_property": ["Our DFT code, r²SCAN single point with electric field gradients (48 atoms, 36 k-points): 12 s on 16 vCPUs (AMD EPYC).", "Our DFT code, r²SCAN single point (48 atoms, 36 k-points): 32 s on 16 vCPUs (AMD EPYC).", "Together these used 12 vCPU-minutes."]}}